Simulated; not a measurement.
{"formula": "Mg8AgAl2", "space_group": "Immm", "property": "electric field gradients and quadrupole couplings", "method": {"name": "r²SCAN", "program": "dft", "known_error": "In our tests on 74 crystals, 83 quadrupole couplings of various elements lay typically 10% from the measured ones, and within 25% four times in five, though small ones can be far off."}, "notes": ["The gradients are for atoms at rest. Vzz is the tensor's principal value of largest size. A coupling is the size of eQVzz/h, for the isotope's tabulated quadrupole moment Q (Stone, IAEA, INDC(NDS)-0833, 2021). A site's number counts its element's sites in the structure's order."], "caution": "Some of these results are doubtful; see the notes after them.", "structure": {"cell": {"a": 4.781, "b": 6.763, "c": 14.131}, "sites": [["Mg", "4g", 0, 0.2656, 0], ["Mg", "4i", 0, 0, 0.1732], ["Mg", "8l", 0, 0.2325, 0.3544], ["Ag", "2b", 0, 0.5, 0.5], ["Al", "4j", 0.5, 0, 0.3185]], "relaxed_in": "r²SCAN", "starting_structure": "a calculated one from the Alexandria database"}, "values": {"sites": {"Mg1": {"Vzz_1e21_V_per_m2": 0.31, "asymmetry": 0.88, "isotope": "25Mg", "quadrupole_coupling_size_MHz": 1.49, "highest_NQR_line_MHz": 0.403}, "Mg2": {"Vzz_1e21_V_per_m2": 0.28, "asymmetry": 0.97, "isotope": "25Mg", "quadrupole_coupling_size_MHz": 1.34, "highest_NQR_line_MHz": 0.356}, "Mg3": {"Vzz_1e21_V_per_m2": 1.03, "asymmetry": 0.76, "isotope": "25Mg", "quadrupole_coupling_size_MHz": 4.95, "highest_NQR_line_MHz": 1.36}, "Ag": {"Vzz_1e21_V_per_m2": -2.21, "asymmetry": 0.57}, "Al": {"Vzz_1e21_V_per_m2": 0.61, "asymmetry": 0.99, "isotope": "27Al", "quadrupole_coupling_size_MHz": 2.17, "highest_NQR_line_MHz": 0.576}}}, "ground_state": {"method": "r²SCAN", "program": "dft", "energy_above_hull_meV_per_atom": 44, "magnetic_order": "none"}, "notes_on_the_results": {"notes": ["At Al, a coarser mesh of k-points changes the gradient by 5%.", "By Löwdin's projections, Al's p orbital along the axis of Vzz holds 1.26 electrons, and the two across it 1.28 each on average. These counts move charge from anions to cations, so they compare only between sites with like neighbours, and to about 0.03 electron. In our tests an imbalance of under 0.2 electron followed the gradient poorly.", "At Mg1, Mg2, Mg3 and Ag, a coarser mesh of k-points may change the gradient by up to a quarter, or by 0.04 × 10²¹ V/m² where it is small.", "Where the asymmetry is near 1, Vzz's sign and axis say little."]}, "run_times": {"this_property": ["r²SCAN single point with electric field gradients, 2 runs (11 atoms): 7 s (432 k-points) and 11 s (960 k-points) on 16 vCPUs (AMD EPYC).", "r²SCAN single point (11 atoms, 432 k-points): 9 s on 16 vCPUs (AMD EPYC).", "Together these used 7.2 vCPU-minutes."]}}